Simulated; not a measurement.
{"formula": "V4AlGeC2", "space_group": "P-6m2", "property": "plasma frequency and Fermi velocity", "method": {"name": "r²SCAN", "program": "The DFT code and BoltzTraP2 26.3.1", "known_error": "In our tests on 28 metals, its plasma frequencies missed the measured ones by 13% in the median and were mostly too high, most of all in the magnets Fe and FeSn, at 1.7 and 2.6 times the measured."}, "notes": ["BoltzTraP2 interpolated the bands from 208 irreducible k-points. The sums over the Fermi surface are at 300 K, without spin–orbit coupling. The plasma frequency is Drude's, unscreened. All electrons are taken to have one mean free path λ, which isn't calculated. Correlations that make electrons heavier are left out."], "values": {"plasma_frequency_eV": 3.83, "rms_fermi_velocity_1e5_m_per_s": 4.03, "resistivity_times_mean_free_path_1e-16_ohm_m2": 14.4, "lowest_plasma_frequency_eV": 1.71, "highest_plasma_frequency_eV": 4.54, "resistivity_times_mean_free_path_along_best_axis_1e-16_ohm_m2": 10.7, "resistivity_times_mean_free_path_along_worst_axis_1e-16_ohm_m2": 49.2}, "structure": {"cell": {"a": 2.94, "c": 12.59}, "sites": [["V", "2g", 0, 0, 0.3433], ["V", "2h", "1/3", "2/3", 0.1696], ["Al", "1a", 0, 0, 0], ["Ge", "1d", "1/3", "2/3", 0.5], ["C", "2i", "2/3", "1/3", 0.2556]], "relaxed_in": "r²SCAN", "starting_structure": "a calculated one, made by putting other elements into a structure from the Materials Project or the Crystallography Open Database and relaxing it with the learned potential PET-OMat"}, "ground_state": {"method": "r²SCAN", "program": "dft", "energy_above_hull_meV_per_atom": 4, "magnetic_order": "none"}, "notes_on_the_results": {"notes": ["The plasma frequency is 4.54 eV in the ab plane and 1.71 along c, with a root mean square of 3.83. On their own k-mesh, these sums have 0.41 states per eV and atom at the Fermi level.", "The resistivity times λ is 10.7 × 10⁻¹⁶ Ω m² in the ab plane and 49.2 along c, with a harmonic mean of 14.4."]}, "run_times": {"this_property": ["r²SCAN single point with band energies, 2 runs (8 atoms, 676 k-points): 17 s (bands at 90 k-points) and 20 s (bands at 208 k-points) on 4 vCPUs (AMD EPYC).", "r²SCAN single point with band energies (8 atoms, 676 k-points, bands at 320 k-points): 13 s on 16 vCPUs (AMD EPYC).", "BoltzTraP2, band interpolation and Boltzmann transport, 2 runs (8 atoms, 9 bands): 6 s (90 irreducible k-points) and 6 s (208 irreducible k-points) on 4 vCPUs (Intel Xeon).", "Together these used 6.7 vCPU-minutes."]}}